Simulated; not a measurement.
{"formula": "Ba3AgBi2O9", "space_group": "P-3m1", "property": "electric field gradients and quadrupole couplings", "method": {"name": "r²SCAN", "program": "dft", "known_error": "In our tests on 74 crystals, 83 quadrupole couplings of various elements lay typically 10% from the measured ones, and within 25% four times in five, though small ones can be far off."}, "notes": ["The gradients are for atoms at rest. Vzz is the tensor's principal value of largest size. A coupling is the size of eQVzz/h, for the isotope's tabulated quadrupole moment Q (Stone, IAEA, INDC(NDS)-0833, 2021, and for Bi arXiv:2503.19488). A site's number counts its element's sites in the structure's order. The gradients are calculated with harder PAW data than usual, which can change the gradients at elements other than Bi by about a tenth.", "Spin–orbit coupling is left out, which can move the gradients at and beside Bi. In our tests it moved some heavy elements' by next to nothing, and Bi's in Bi₂Se₃ by over half."], "caution": "The crystal's structure or ground state is in some doubt; see the notes after the results.", "values": {"sites": {"Ag": {"Vzz_1e21_V_per_m2": -1.36, "asymmetry": 0.0}, "Ba1": {"Vzz_1e21_V_per_m2": -2.61, "asymmetry": 0.0, "isotope": "137Ba", "quadrupole_coupling_size_MHz": 14.9, "highest_NQR_line_MHz": 7.46}, "Ba2": {"Vzz_1e21_V_per_m2": 1.83, "asymmetry": 0.0, "isotope": "137Ba", "quadrupole_coupling_size_MHz": 10.4, "highest_NQR_line_MHz": 5.21}, "Bi": {"Vzz_1e21_V_per_m2": 1.45, "asymmetry": 0.0, "Vzz_axis": "along c", "isotope": "209Bi", "quadrupole_coupling_size_MHz": 14.8, "highest_NQR_line_MHz": 2.47}, "O1": {"Vzz_1e21_V_per_m2": 13.3, "asymmetry": 0.01, "isotope": "17O", "quadrupole_coupling_size_MHz": 8.23, "highest_NQR_line_MHz": 2.47}, "O2": {"Vzz_1e21_V_per_m2": 15.7, "asymmetry": 0.0, "isotope": "17O", "quadrupole_coupling_size_MHz": 9.72, "highest_NQR_line_MHz": 2.92}}}, "structure": {"cell": {"a": 6.019, "c": 7.412}, "sites": [["Ag", "1a", 0, 0, 0], ["Ba", "1b", 0, 0, 0.5], ["Ba", "2d", "1/3", "2/3", 0.1546], ["Bi", "2d", "1/3", "2/3", 0.6713], ["O", "3f", 0.5, 0, 0.5], ["O", "6i", 0.1674, 0.8326, 0.8314]], "relaxed_in": "r²SCAN", "starting_structure": "a calculated one from the Alexandria database"}, "ground_state": {"method": "r²SCAN", "program": "dft", "energy_above_hull_meV_per_atom": 25, "magnetic_order": "none"}, "notes_on_the_results": {"notes": ["By Löwdin's projections, Bi's p orbital along the axis of Vzz holds 0.56 electrons, and the two across it 0.57 each on average. These counts move charge from anions to cations, so they compare only between sites with like neighbours, and to about 0.03 electron. In our tests an imbalance of under 0.2 electron followed the gradient poorly.", "At Ag, Ba1, Ba2, O1 and O2, a coarser mesh of k-points may change the gradient by up to a quarter, or by 0.04 × 10²¹ V/m² where it is small.", "The remaining notes are on the crystal's structure and ground state.", "By the formula's charges, there are holes on its Ag or its anions, which r²SCAN may spread too far. So the real crystal may have moments or a gap, as most other salts with such holes do in our calculations."]}, "run_times": {"this_property": ["r²SCAN single point with electric field gradients, 2 runs (15 atoms, 800 eV cutoff): 17 s (448 k-points) and 39 s (972 k-points) on 16 vCPUs (AMD EPYC).", "r²SCAN single point (15 atoms, 448 k-points): 9 s on 16 vCPUs (AMD EPYC).", "Together these used 17 vCPU-minutes."]}}